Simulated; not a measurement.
{"formula": "C5H3BrO2", "space_group": "Pna2_1", "property": "relaxed structure and formation energy", "method": {"name": "r²SCAN+rVV10", "program": "dft", "known_error": "On molecular and organic crystals with hydrogen in our tests, none with a Hubbard U, it put 14 formation energies 0.1 eV per atom below their measured enthalpies, and made volumes 5% too small, on average. Its competing phases and elements may have used any of our builds. Put on one zero, their energies agreed within 0.13 meV per atom in nine of ten, but about one magnetic run in fifty ended in another state."}, "notes": ["The hull is built from a list of measured and predicted phases of these elements, in the same method. Most of those were relaxed by a learned potential and then loosely by DFT, which in a few left the potential's cell as it was.", "The formation energy leaves out zero-point energy, which matters with so much hydrogen.", "The cohesive energy is relative to free atoms, and not to free molecules.", "An organic compound can lie far above the hull and still keep, since its bonds change only over high barriers.", "The groups are judged by their atoms' distances, and leave out bonds to metals.", "A label such as C1 counts that element's sites, in the structure's order.", "The formation energy is relative to graphite, H₂ molecules, O₂ molecules and solid Br₂.", "In a crystal of molecules, the gap in r²SCAN+rVV10 was typically 35 to 45% narrower than by G₀W₀ in our tests."], "structure": {"cell": {"a": 10.482, "b": 12.927, "c": 3.88}, "sites": [["C", "4a", 0.0201, 0.1804, 0], ["C", "4a", 0.1025, 0.2624, 0.1135], ["C", "4a", 0.1594, 0.0649, 0.3058], ["C", "4a", 0.2078, 0.2445, 0.3088], ["C", "4a", 0.238, 0.1418, 0.4068], ["H", "4a", 0.1695, 0.9834, 0.3639], ["H", "4a", 0.1785, 0.6259, 0.0619], ["H", "4a", 0.2313, 0.8073, 0.8916], ["O", "4a", 0.0547, 0.0829, 0.1154], ["O", "4a", 0.074, 0.8138, 0.3182], ["Br", "4a", 0.0584, 0.3968, 0.9679]], "relaxed_in": "r²SCAN+rVV10", "before_relaxation": {"source": "a measured one from the Crystallography Open Database", "space_group": "Pna2_1", "cell": {"a": 10.664, "b": 13.107, "c": 3.934}, "sites": [["C", "4a", 0.0183, 0.1822, 0], ["C", "4a", 0.0993, 0.2633, 0.107], ["C", "4a", 0.1569, 0.0678, 0.292], ["C", "4a", 0.2054, 0.2432, 0.295], ["C", "4a", 0.236, 0.142, 0.39], ["H", "4a", 0.1751, 0.9996, 0.357], ["H", "4a", 0.1908, 0.6272, 0.0188], ["H", "4a", 0.2413, 0.7977, 0.8608], ["O", "4a", 0.0515, 0.0856, 0.102], ["O", "4a", 0.0703, 0.81, 0.313], ["Br", "4a", 0.0587, 0.3956, 0.9684]]}}, "values": {"formation_energy_eV_per_atom": -0.248, "energy_above_hull_meV_per_atom": 316, "cohesive_energy_eV_per_atom": 5.04, "band_gap_eV": 2.82, "gap_is_direct": false, "least_direct_gap_eV": 3.07, "density_g_per_cm3": 2.21, "volume_Å3_per_atom": 11.95, "magnetic_order": "none", "covalent_groups_of_non_metals_per_formula_unit": {"C5H3BrO2": 1}, "dimensions_of_bonding": 0, "is_polar": true, "nearest_neighbours_Å": {"C–H": 1.08, "C–O": 1.21, "C–C": 1.35, "C–Br": 1.88}, "neighbours": {"C1": "2 O at 1.21 and 1.39 Å and 1 C at 1.44 Å", "C2": "2 C at 1.36 and 1.44 Å (122° apart) and 1 Br at 1.88 Å", "C3": "1 H at 1.08 Å, 1 O at 1.34 Å and 1 C at 1.35 Å (O–C–C 122°)", "C4 and C5": "1 H at 1.08 Å and 2 C at 1.35 to 1.42 Å (C–C–C 118 to 119°)", "H1, H2 and H3": "1 C at 1.08 Å", "O1": "2 C at 1.34 and 1.39 Å (123° apart)", "O2": "1 C at 1.21 Å", "Br": "1 C at 1.88 Å"}, "lowest_mixture_of_other_formulas": [{"formula": "(H3O)Br", "space_group": "R3m", "share_of_atoms": 0.455, "formation_energy_eV_per_atom": -0.827, "structure_is_from": "the Materials Project"}, {"formula": "C", "share_of_atoms": 0.409}, {"formula": "CO2", "space_group": "Pa-3", "share_of_atoms": 0.136, "formation_energy_eV_per_atom": -1.384, "structure_is_from": "the Materials Project"}], "energy_above_that_mixture_meV_per_atom": 316}, "measured": ["Measured at 173 K: a = 10.664 Å, b = 13.107 Å and c = 3.934 Å (Reus et al., The Journal of Organic Chemistry, 2012; COD 4027137). The relaxed volume is 4.4% smaller. In the measured cell, the relaxed fractional coordinates put every atom but H within 0.07 Å of its measured place, and every H within 0.23 Å. A measured place of H is often rough, above all where it was found with X-rays, which hardly see H and put it too near the atom that it is bonded to.", "Measured: volume 12.50 Å³/atom (173 K, diffraction)."], "notes_on_the_results": {"notes": ["DFT reaches this structure both by itself and after a learned potential has taken the relaxation's first steps. No distortion of lower symmetry was looked for, except any that an order of spins or orbitals brings, so the crystal may be unstable against one.", "The strongest bonds, judged by their lengths, form separate C₅H₃O₂Br groups, and the shortest contact between those is H–O at 2.34 Å. Between atoms other than H it is C–O at 3.11 Å.", "Another structure of this formula, a measured one (COD 4027135) in space group P2_1/c, made of separate C₅H₃O₂Br molecules whose atoms are bonded differently, lies 10 meV per atom above the crystal.", "The relaxed crystal is itself among the listed phases, and the Materials Project or the COD lists a sample in its space group.", "No moments survive from a start with parallel spins.", "The band gap is indirect, from the zone-boundary point k = (0, 0.5, 0.5) to Γ. The least direct gap lies at Γ. Here k is in the reciprocal axes of the conventional cell."]}, "run_times": {"relaxation_and_ground_state": ["The learned potential PET-MAD, first guess at the structure, which DFT may not use (44 atoms): 17 s on 4 vCPUs (AMD EPYC).", "r²SCAN+rVV10 single point, 2 runs (44 atoms, 20 k-points, spin-polarised): 9 to 17 s each on 16 vCPUs.", "r²SCAN+rVV10 relaxation, 4 runs (44 atoms): from 8 s (12 k-points, 5 steps) to 35 s (20 k-points, 12 steps) on 16 vCPUs, summing to 69 s.", "r²SCAN+rVV10 single point with band energies, 2 runs (44 atoms, 20 k-points): 6 s (bands at 8 k-points) and 18 s (bands at 43 k-points) on 16 vCPUs.", "Together these used 33 vCPU-minutes."]}}